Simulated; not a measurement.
{"formula": "ZnIn2Te2S2", "space_group": "P1", "property": "a calculation that gave no result", "of": {"calculation": "a switching path"}, "method": {"name": "a switching path, for the crystal as relaxed in r²SCAN+rVV10", "program": "The DFT code for the ground state"}, "notes": ["The remaining notes are on the crystal's structure and ground state.", "The gap in r²SCAN+rVV10 is typically 20 to 30% too narrow, by our tests."], "structure": {"cell": {"a": 5.654, "b": 5.936, "c": 7.127, "alpha": 67.29, "beta": 66.62, "gamma": 89.88}, "sites": [["Zn", "1a", 0, 0, 0], ["In", "1a", 0.2737, 0.7733, 0.5093], ["In", "1a", 0.4928, 0.5381, 0.0169], ["Te", "1a", 0.063, 0.1518, 0.2833], ["Te", "1a", 0.8631, 0.3711, 0.7302], ["S", "1a", 0.3731, 0.9038, 0.7688], ["S", "1a", 0.6528, 0.6617, 0.2485]], "relaxed_in": "r²SCAN+rVV10", "starting_structure": "a calculated one from the Open Quantum Materials Database"}, "ground_state": {"method": "r²SCAN+rVV10", "program": "dft", "energy_above_hull_meV_per_atom": 46, "magnetic_order": "none"}, "notes_on_the_results": {"notes": ["The polarisation would be the change from a reference, a non-polar structure halfway to the reversed crystal, and each one that DFT was given couldn't be relaxed, or changed too far as it relaxed. The search found only far references, which take a large shear, or a shift of over 1.2 Å for some atom or 0.56 Å as a root mean square. A real crystal may well not switch by so long a route."]}, "run_times": {"this_calculation": ["The learned potential PET-OMat, screening of polarisation-switching paths (7 atoms, 2 paths): 18 s on 4 vCPUs (AMD EPYC).", "r²SCAN+rVV10 relaxation, 5 runs (7 atoms): from 27 s (216 k-points, 8 steps) to 2.0 min (480 k-points, 5 steps) on 16 vCPUs (Intel Xeon), summing to 4.8 min.", "r²SCAN+rVV10 single point (7 atoms, 504 k-points): 48 s on 16 vCPUs (Intel Xeon).", "Together these used 91 vCPU-minutes."]}}